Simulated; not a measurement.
{"formula": "Pd8AuGe2", "space_group": "Immm", "property": "optical response and colour of a metal", "method": {"name": "r²SCAN", "program": "dft", "known_error": "In our tests on 21 metals, its reflectance near 633 nm missed the measured one by 4 percentage points in the median, but by 19 to 28 in copper, TiN and AuAl₂, and in an earlier test by 38 in VN."}, "notes": ["The spectrum is that of independent particles, without local fields or spin–orbit coupling. The free electrons' damping isn't calculated, but taken as 0.1 eV. The transitions between bands are smeared by 0.1 eV, and their lifetimes, which would smooth peaks and dips, are left out.", "A reflectance is a flat surface's at normal incidence, and the colour is that of its mirror reflection in daylight. They and ε are means over polarisations. The film is free-standing and has that mean ε, and the sunlight is AM1.5G. The sphere is far smaller than the wavelength, and a value for a range is a mean over photon energy.", "The lowest plasmon is taken as the first energy at which ε₁ rises through zero with an ε₂ under 2, or under 5 if that zero is sharp."], "values": {"unscreened_plasma_energy_of_free_electrons_eV": 4.48, "least_unscreened_plasma_energy_over_polarisations_eV": 4.11, "polarisation_of_plasmon_and_onset": "along a", "lowest_plasmon_eV": null, "interband_onset_eV": null, "reflectance_percent": {"450 nm": 56, "550 nm": 60, "633 nm": 65, "650 nm": 65}, "permittivity_at_633_nm": {"ε1": -10, "ε2": 19}, "interband_ε2": {"0.5 eV": 88, "0.75 eV": 51, "1 eV": 43, "1.25 eV": 32, "1.5 eV": 29, "2 eV": 18, "3 eV": 10, "5 eV": 5.4}, "plasmonic_quality_−ε1/ε2_at_633_nm": 0.52, "colour_CIELAB": {"L*": 82, "a*": 2, "b*": 5, "C*": 5}, "sunlight_absorbed_by_an_opaque_piece_percent": 34, "daylight_through_a_10_nm_film_percent": 26, "width_of_hyperbolic_range_eV": 0.0, "absorption_of_a_small_sphere_in_water_um2_per_um3": {"400 to 700 nm": 19, "700 to 1350 nm": 4.3}, "mean_interband_ε2_from_800_to_2500_nm": 45}, "structure": {"cell": {"a": 4.01, "b": 7.007, "c": 12.05}, "sites": [["Pd", "4g", 0, 0.3043, 0], ["Pd", "4i", 0, 0, 0.1525], ["Pd", "8l", 0, 0.2205, 0.337], ["Au", "2b", 0, 0.5, 0.5], ["Ge", "4j", 0.5, 0, 0.3142]], "relaxed_in": "r²SCAN", "starting_structure": "a calculated one from the Alexandria database"}, "ground_state": {"method": "r²SCAN", "program": "dft", "energy_above_hull_meV_per_atom": 27, "magnetic_order": "none"}, "notes_on_the_results": {"notes": ["The free electrons' plasma energy is 4.48 eV (4.9 along a, 4.1 along b and 4.4 along c). The plasmon is given for light polarised along a, where the crystal conducts best. That polarisation's ε₁ first rises through zero at 5.97 eV, but with an ε₂ of 4.6 that is too damped to count as a plasmon. With such a loss a zero counts only if its width is under a fifth of its energy, and this one's width is more than that energy. That polarisation has no plasmon up to 24 eV.", "For light polarised along a, the ε₂ of the transitions between bands is already over 1 at 0.3 eV, the lowest energy that is looked at, so no onset is given.", "At 633 nm, depending on the polarisation, it reflects 68% along a, 62% along b and 65% along c, a contrast of 7 points by the unrounded values.", "The absorption of a small sphere of it in water has no strong, clear peak between 0.5 and 5 eV, but rises to 78 μm² per μm³ by 5 eV. The sphere's plasmon needs ε₁ near −3.5 and a small ε₂.", "From 6.71 eV to 7.64 eV, ε₁ is negative for one polarisation and positive for another, and that is the widest of several such stretches. But to count as hyperbolic it has to be larger in size than ε₂ in both, and no such range is 0.05 eV wide. Within that stretch it comes nearest at 7.32 eV, where ε is 0.29 + 3.8i along a, −0.14 + 4.1i along b and 0.16 + 3.9i along c."]}, "run_times": {"this_property": ["r²SCAN single point with independent-particle optics (11 atoms, 432 k-points, 189 bands, k·p interpolation between the k-points): 7.1 min on 4 vCPUs (Intel Xeon)."]}}